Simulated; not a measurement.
{"formula": "Ba3Cu2Sb4", "space_group": "C2/m", "property": "band gap", "method": {"name": "HSE06, without phonons or spin–orbit coupling, but for the values that name the coupling", "program": "dft", "known_error": "In our tests HSE06 closed several narrow gaps, of up to 0.3 eV, and an optical one of 0.75 eV. A zero can also be false where the real crystal has a lower symmetry."}, "notes": ["The change that spin–orbit coupling makes to the gap is from HSE06 made self-consistent with it.", "A gap that the coupling opens usually lies between inverted bands.", "The remaining notes are on the crystal's structure and ground state.", "The ground state's two gaps alone don't show whether spin–orbit coupling has inverted the bands."], "caution": "The crystal's structure or ground state is in some doubt; see the notes after the results.", "structure": {"cell": {"a": 12.873, "b": 4.611, "c": 9.742, "beta": 101.92}, "sites": [["Ba", "2a", 0, 0, 0], ["Ba", "4i", 0.3576, 0, 0.3426], ["Cu", "4i", 0.3752, 0, 0.7212], ["Sb", "4i", 0.0839, 0, 0.3633], ["Sb", "4i", 0.2812, 0, 0.926]], "relaxed_in": "r²SCAN+rVV10", "starting_structure": "a calculated one from the Alexandria database"}, "values": {"band_gap_eV": 0.0, "band_gap_with_spin_orbit_eV": 0.19}, "ground_state": {"method": "r²SCAN+rVV10", "program": "dft", "energy_above_hull_meV_per_atom": 38, "band_gap_eV": 0.0, "band_gap_with_spin_orbit_eV": 0.12, "magnetic_order": "none"}, "notes_on_the_results": {"notes": ["The bands touch, cross or nearly do, so any gap is under 0.05 eV.", "The band edges aren't followed once the gap has closed, so how far the bands overlap or have crossed is unknown.", "The remaining notes are on the crystal's structure and ground state.", "The ground state's bands, in r²SCAN+rVV10, touch or overlap only slightly, and that functional can close a real gap."]}, "run_times": {"this_property": ["HSE06 single point with band energies (9 atoms, 60 k-points, bands at 8 k-points): 41 s on 16 vCPUs (Intel Xeon).", "HSE06+SOC single point with band energies, 5 runs (9 atoms, 60 k-points): from 2.4 min (bands at 3 k-points) to 3.5 min (bands at 17 k-points) on 32 vCPUs (AMD EPYC), summing to 15 min.", "Together these used 8.1 vCPU-hours."]}}